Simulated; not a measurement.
{"formula": "Bi2ZnO4", "space_group": "C2/m", "property": "Bader charges", "method": {"name": "r²SCAN, with Bader's analysis of the density", "program": "our DFT code", "known_error": "In our tests on over 100 crystals, our DFT code's and VASP's mean charges of an element differed by 0.01 e in the median, and by about 0.3 e at most, in perchlorates, where our DFT code's match a calculation with all the electrons."}, "notes": ["A Bader charge is not an oxidation state: in a salt it's usually smaller, and in an alloy it also counts how the atoms share the space.", "Our own script averages the atoms' charges, and gives any maximum of the density on a bond between two like atoms of a non-metal or metalloid to those atoms.", "The values leave out spin–orbit coupling.", "The remaining notes are on the crystal's structure and ground state.", "The gap of an oxide of Zn, Cd, In or tetravalent Sn in r²SCAN is often half the real one."], "caution": "The crystal's structure or ground state is in some doubt; see the notes after the results.", "values": {"mean_charges_e": {"Bi": 1.84, "Zn": 1.34, "O": -1.25}, "mean_basin_volumes_Å3": {"Bi": 20.8, "Zn": 9.4, "O": 13.6}}, "structure": {"cell": {"a": 10.321, "b": 3.416, "c": 6.657, "beta": 116.09}, "sites": [["Bi", "4i", 0.2024, 0, 0.7278], ["Zn", "2a", 0, 0, 0], ["O", "4i", 0.1691, 0, 0.2997], ["O", "4i", 0.376, 0, 0.0575]], "relaxed_in": "r²SCAN", "starting_structure": "a calculated one from the Alexandria database"}, "ground_state": {"method": "r²SCAN", "program": "our DFT code", "energy_above_hull_meV_per_atom": 61, "magnetic_order": "none"}, "notes_on_the_results": {"notes": ["The remaining notes are on the crystal's structure and ground state.", "The crystal's relaxation moved far from the starting structure.", "The crystal's relaxation began in space group C2/c with 14 atoms in the primitive cell, and ended within 0.03 Å of the higher symmetry of space group C2/m.", "Another structure of this formula, one built by analogy with a form of ZnSb₂O₄, in space group P4_2/mbc, lies 12 meV per atom below the crystal."]}, "run_times": {"this_property": ["Our DFT code, r²SCAN single point with Bader charges (7 atoms, 432 k-points): 15 s on 4 vCPUs (AMD EPYC)."]}}